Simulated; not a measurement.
{"formula": "WO2", "space_group": "P2_1/c", "property": "relaxed structure and ground state", "method": {"name": "revPBE", "program": "dft", "in_general": "The crystal is relaxed with density functional theory in a plane-wave PAW code, using revPBE, a GGA functional, with spin. DFT starts from a learned potential's guess (PET-MAD or PET-OMat) where that lies near the starting structure, and from the starting structure too where the guess goes far. A few collinear magnetic orders are tried wherever a moment survives, and the relaxation keeps the starting symmetry unless such an order lowers it. All this is at 0 K, for perfectly ordered crystals, without zero-point energy, spin–orbit coupling, a Hubbard U or long-range dispersion forces."}, "structure": {"cell": {"a": 5.64, "b": 4.959, "c": 5.732, "beta": 120.84}, "sites": [["W", "4e", 0.2294, 0.0062, 0.216], ["O", "4e", 0.1118, 0.7217, 0.3793], ["O", "4e", 0.3914, 0.2004, 0.5927]], "relaxed_in": "revPBE", "starting_structure": "a guess that was made from an entry of the Crystallography Open Database, and that a learned potential may have relaxed", "before_relaxation": {"space_group": "P2_1/c", "cell": {"a": 5.564, "b": 4.899, "c": 5.664, "beta": 120.44}, "sites": [["W", "4e", 0.2309, 0.0088, 0.2162], ["O", "4e", 0.1138, 0.7212, 0.3793], ["O", "4e", 0.3901, 0.1981, 0.5916]]}}, "values": {"volume_Å3_per_atom": 11.47, "density_g_per_cm3": 10.41, "formation_energy_eV_per_atom": -1.734, "band_gap_eV": 0.0, "magnetic_order": "none"}, "notes_on_the_results": {"notes": ["Relaxed WO₂: space group P2_1/c, 12 atoms in the primitive cell, 11.47 Å³ per atom, 10.41 g/cm³", "Neighbours: W has 6 O at 1.99 to 2.10 Å and 1 W at 2.50 Å [WO₆ octahedron, angles 84 to 104°]. O1 has 3 W (1 at 1.99, 1 at 2.02 and 1 at 2.03 Å). O2 has 3 W (1 at 2.03 and 2 at 2.10 Å).", "Formation energy: −1.734 eV per atom, from bcc W (space group Im-3m) and O₂ molecules.", "Magnetism: no moments. No lower state came from starting with parallel or opposed spins.", "Band gap (revPBE): none, so it is a metal. Its electrons could fill whole bands, but these overlap the next by at least 0.83 eV. The density of states at the Fermi level, averaged over about 0.1 eV, is 0.15 per eV per atom."]}, "run_times": {"this_calculation": ["The learned potential PET-MAD, first guess at the structure, which DFT may not use (12 atoms): 10 s on 4 vCPUs (Intel Xeon).", "revPBE single point, 9 runs (12 atoms): from 4 s (120 k-points, light settings) to 9 s (120 k-points, spin-polarised, light settings) on 4 vCPUs (AMD EPYC), summing to 53 s.", "revPBE single point, 3 runs: from 4 s (24 atoms, 72 k-points, spin-polarised, light settings) to 12 s (12 atoms, 672 k-points) on 16 vCPUs, summing to 24 s.", "revPBE relaxation (12 atoms, 288 k-points, 7 steps): 7 s on 16 vCPUs (AMD EPYC).", "revPBE single point with band energies (12 atoms, 320 k-points, bands at 462 k-points): 17 s on 16 vCPUs (Intel Xeon).", "Together these used 17 vCPU-minutes."]}}